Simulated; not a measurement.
{"formula": "MoMnGe", "space_group": "I4/mmm", "property": "altermagnetism and spin splitting", "method": {"name": "r²SCAN", "program": "dft", "known_error": "Its classing of a given order agreed with a second analysis for all 137 antiferromagnets in our tests, so it is as sure as the calculated order and structure."}, "notes": ["In the calculated order, spins are opposed in all of the Mn–Mn pairs at 2.59 Å and in none at 3.66 Å. The real crystal's pattern can be another.", "The remaining notes are on the crystal's structure and ground state.", "r²SCAN can give a metal moments that are too large, or that the real one lacks, and can choose the wrong order.", "r²SCAN's large moments on Mn made several metals' volumes over 5% too large in our tests."], "values": {"is_altermagnet": false, "largest_spin_moment_within_a_sphere_μB": 3.11, "best_other_order_less_best_altermagnet_meV_per_magnetic_atom": -16}, "structure": {"cell": {"a": 3.664, "c": 13.093}, "sites": [["Mo", "4e", 0, 0, 0.1622], ["Mn", "4c", 0, 0.5, 0], ["Ge", "4e", 0, 0, 0.3608]], "relaxed_in": "r²SCAN", "starting_structure": "a calculated one from the Alexandria database"}, "ground_state": {"method": "r²SCAN", "program": "dft", "energy_above_hull_meV_per_atom": 112, "magnetic_order": "antiferromagnetic"}, "notes_on_the_results": {"notes": ["It isn't an altermagnet, since a translation takes one spin's atoms to the other's, which makes the two spins' bands the same at every k-point. Of the orders that were searched, the best altermagnet lies 16 meV per Mn higher. That compares the best order of each sort on the structure and k-points of the search's rougher runs, and so leaves out what each gains by relaxing. The two oppose about the same shares of the near pairs of spins, so a list of orders by those shares may show them as one."]}}